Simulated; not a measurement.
{"formula": "C6H8KN5O2", "space_group": "C2/c", "property": "lattice thermal conductivity", "of": {"temperature_K": 300}, "method": {"name": "the phonons' Boltzmann equation with three-phonon, four-phonon and isotope scattering, and wave-like tunnelling between branches, on forces from r²SCAN+rVV10", "program": "The DFT code, phono3py 4.13 and FourPhonon 1.3, with our own scripts for the force constants", "known_error": "In our tests near 300 K, some in PBEsol, crystals that were too anharmonic for this method or had imaginary modes came out at 0.3 to 4 times the measured value."}, "notes": ["An element's sites are numbered in the order in which the structure lists them.", "Wavevectors q are in the reciprocal axes of the conventional cell.", "The remaining notes are on the crystal's structure and ground state.", "The gap in r²SCAN+rVV10 is typically 20 to 30% too narrow, by our tests."], "caution": "Some of these results are doubtful; see the notes after them.", "values": {"conductivity_W_per_m_K": null}, "structure": {"cell": {"a": 12.009, "b": 12.257, "c": 7.041, "beta": 116.21}, "sites": [["K", "4a", 0, 0, 0], ["C", "4e", 0, 0.413, 0.25], ["C", "4e", 0, 0.5316, 0.25], ["C", "8f", 0.101, 0.2415, 0.2762], ["C", "8f", 0.1059, 0.3544, 0.2785], ["O", "8f", 0.1576, 0.0925, 0.8668], ["N", "4e", 0, 0.1845, 0.25], ["N", "8f", 0.0605, 0.3041, 0.7835], ["N", "8f", 0.1015, 0.4062, 0.8061], ["H", "8f", 0.1361, 0.1705, 0.8458], ["H", "8f", 0.1819, 0.1943, 0.2952], ["H", "8f", 0.1898, 0.3958, 0.2974], ["H", "8f", 0.2411, 0.0889, 0.9857]], "relaxed_in": "r²SCAN+rVV10", "starting_structure": "a measured one from the Crystallography Open Database"}, "ground_state": {"method": "r²SCAN+rVV10", "program": "dft", "energy_above_hull_meV_per_atom": 199, "magnetic_order": "none"}, "notes_on_the_results": {"notes": ["The conductivity isn't settled, since the calculation gives its phonons a mean width of 22.3% of their frequencies, counting none as over 100%, which is too wide for the method, whose limit is 8%. That width may be the method's error, since the crystal has stiff bonds, with phonons up to 3404 cm⁻¹, and where such bonds swing, as in a molecular ion, this method can overstate four-phonon scattering. Without four-phonon scattering, whose calculated rates are unsure once they are so high, the mean width would be 3.9%. The fitted force constants give no imaginary phonon.", "Much of the heat would pass by tunnelling between modes, which this method overestimates in a crystal of weakly bound layers, chains or molecules. The solution itself came to 1.65 W/(m K), as a mean over directions. That and the figures below may be far off, and count as no values. In our tests, crystals that were too anharmonic mostly came out at 0.4 to 0.9 times their measured conductivities, but CuI at 4 times. The force constants were fitted to the forces in 70 randomly displaced supercells, with Born charges found by perturbation theory with r²SCAN.", "By direction, the solution came to 2.37 W/(m K) along a, 1.92 along b and 0.50 along c, and its principal values are 0.46, 1.92 and 2.57. The lowest lies 8° from c. The lowest isn't settled, since much of it is tunnelling between modes, which this method overestimates across weakly bound layers or chains. The middle principal value, 1.92, may be too high, since 92% of it is tunnelling between modes, which this method overestimates across weakly bound chains or molecules.", "The heat capacity is 1.64 MJ/(m³ K). In displacements as large as classical thermal motion's, the cubic forces are 12% of the harmonic ones. The strongest bonds set that figure, which says little of a loosely held atom. Over all the modes, most of which carry little heat, the phonons' widths are on average 22.3% of their frequencies, and would be 3.9% without four-phonon scattering. Four-phonon collisions make 51% of the scattering of those that carry the heat.", "Half of the heat is carried by phonons below 32 cm⁻¹, and nine tenths below 120, in a spectrum that reaches 3404 and whose widest gap runs from 1688 to 3121. Half is carried by free paths of over 2.4 nm, in modes that hold 0.76% of the heat capacity. Half is carried by phonons that are faster than 1.7 km/s, and half by those that live longer than 1.3 ps. These medians follow whichever modes still carry the heat, so more scattering can raise them.", "By frequency, in steps of 20 cm⁻¹ from zero, the shares of the heat are 27, 31, 17, 7, 5, 3, 2, 1, 2 and 2%, with 3% above 200. By branch, counted from the lowest at each wavevector, the first 6 carry 19, 37, 8, 3, 3 and 4%, and the other 126 together 26%.", "These are the 8 modes with the largest shares of the heat on this mesh of 90 wavevectors, each with its number of equivalent wavevectors, its frequency, speed and lifetime, and their joint share: branch 2 at q = (0, 1/3, 0), ×2, 17 cm⁻¹, 2.0 km/s, 15 ps, 13.9%; branch 2 at q = (1/3, 0, 0), ×2, 22 cm⁻¹, 1.8 km/s, 6.8 ps, 5.4%; branch 2 at q = (0, 1/3, 1/5), ×4, 32 cm⁻¹, 2.1 km/s, 2.6 ps, 4.8%; branch 1 at q = (1/3, 0, −1/5), ×2, 15 cm⁻¹, 1.7 km/s, 5.3 ps, 3.8%; branch 2 at q = (1/3, 0, −1/5), ×2, 20 cm⁻¹, 2.4 km/s, 2.2 ps, 3.3%; branch 1 at q = (0, 0, 1/5), ×2, 13 cm⁻¹, 1.6 km/s, 4.2 ps, 2.6%; branch 6 at q = (0, 1/3, 0), ×2, 48 cm⁻¹, 4.4 km/s, 0.56 ps, 2.4%; branch 1 at q = (1/3, 1/3, 0), ×4, 20 cm⁻¹, 1.2 km/s, 3.7 ps, 2.3%. The modes nearest Γ also stand for the longer waves that the mesh misses, so their shares, and those of the lowest frequencies, depend on the mesh. The four-phonon rates are sampled at random, so the lifetime and share of a mode that is scattered mostly that way can be far off.", "It would be 20% higher without four-phonon scattering, the same with one isotope of each element, and the same by relaxation times. Tunnelling between modes gives 91% of it, or 1.5 W/(m K), which is left out of the shares of the heat above. In grains of 100 nm, whose walls scatter every phonon, it is 1.64 W/(m K), or 99% as much. That includes 1.5 W/(m K) of tunnelling, which was calculated again with the walls' scattering added to the modes' widths. Of the heat in those grains, tunnelling aside, half is carried below 35 cm⁻¹ and nine tenths below 127, and the lowest three branches carry 62%. Tunnelling isn't calculated again for the mean values without four-phonon scattering and with one isotope of each element, but is held at 1.5 W/(m K).", "By the fitted force constants, the lowest optical mode at Γ is 41 cm⁻¹, with 48% of its kinetic energy on K and 33% on O; and the lowest mode of the waves that double the cell, at q = (1/2, 1/2, 0), is 25 cm⁻¹, moving the atoms mostly along c, with 35% of its kinetic energy on N (16% on N2 and 11% on N1), 23% on C (15% on C3), 23% on K and 15% on O. Under 40 cm⁻¹ the fit can be off by tens of cm⁻¹, and can hide a weak instability. A mode can be low because its atoms are heavy, so these shares needn't show which atom is held most loosely.", "At 300 K its phonons are strongly damped. Heat then also shifts their frequencies, which is left out, and can change the value by a third or more. The widths and the four-phonon share may be too high, and the conductivity too low, since the crystal has stiff bonds, with phonons up to 3404 cm⁻¹, and where such bonds swing, as in a molecular ion, this method can overstate four-phonon scattering. Hydrogen's zero-point motion is large, and its effect on the force constants is left out. In our test, r²SCAN gave LiH 1.5 times its measured conductivity, and NaH 3 times a pressed pellet's.", "In its harmonic spectrum, by frozen waves, a mode at Γ or on the zone's boundary is too soft, beside the calculation's noise, to be sure of its frequency or that it's real.", "The remaining notes are on the crystal's structure and ground state.", "Its volume ends 6% smaller than in the measured structure from which it began. The calculation leaves out thermal and zero-point expansion."]}, "run_times": {"this_property": ["Drawing of randomly displaced supercells: 7 s on 4 vCPUs (AMD EPYC).", "r²SCAN+rVV10 single point, 74 runs: from 7 s (132 atoms, 2 k-points) to 24 s (220 atoms, 4 k-points) on 16 vCPUs (AMD EPYC), summing to 17 min.", "r²SCAN DFPT permittivity and Born charges with their ground state (44 atoms, 24 k-points, further k-points of its own for the field's response): 19 s on 16 vCPUs (AMD EPYC).", "phono3py and FourPhonon, phonon Boltzmann transport with three-phonon scattering and randomly sampled four-phonon processes, after a fit of force constants to given forces (44 atoms, 90 three-phonon q-points): 22 min on 16 vCPUs (AMD EPYC).", "Together these used 10 vCPU-hours."]}}